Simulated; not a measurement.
{"formula": "WIr3Ga2", "space_group": "P4/mmm", "property": "electric field gradients and quadrupole couplings", "method": {"name": "r²SCAN", "program": "dft", "known_error": "These runs use's own PAW data, which differ from the ground state's."}, "notes": ["The gradients are for atoms at rest. Vzz is the tensor's principal value of largest size. A coupling is the size of eQVzz/h, for the isotope's tabulated quadrupole moment Q (Stone, IAEA, INDC(NDS)-0833, 2021). A site's number counts its element's sites in the structure's order.", "Spin–orbit coupling is left out, which can move the gradients at and beside W and Ir. In our tests it moved some heavy elements' by next to nothing, and Bi's in Bi₂Se₃ by over half.", "We haven't compared a gradient at W with measurement, so the known error doesn't cover it."], "caution": "Some of these results are doubtful; see the notes after them.", "structure": {"cell": {"a": 2.853, "c": 10.463}, "sites": [["W", "1a", 0, 0, 0], ["Ir", "1d", 0.5, 0.5, 0.5], ["Ir", "2h", 0.5, 0.5, 0.1771], ["Ga", "2g", 0, 0, 0.3415]], "relaxed_in": "r²SCAN", "starting_structure": "a calculated one from the Alexandria database"}, "values": {"sites": {"W": {"Vzz_1e21_V_per_m2": 6.29, "asymmetry": 0.0}, "Ir1": {"Vzz_1e21_V_per_m2": 21.3, "asymmetry": 0.0, "Vzz_axis": "along c", "isotope": "191Ir", "quadrupole_coupling_size_MHz": 419, "highest_NQR_line_MHz": 210}, "Ir2": {"Vzz_1e21_V_per_m2": 9.52, "asymmetry": 0.0, "Vzz_axis": "along c", "isotope": "191Ir", "quadrupole_coupling_size_MHz": 188, "highest_NQR_line_MHz": 93.9}, "Ga": {"Vzz_1e21_V_per_m2": -2.59, "asymmetry": 0.0, "isotope": "69Ga", "quadrupole_coupling_size_MHz": 10.7, "highest_NQR_line_MHz": 5.35}}}, "ground_state": {"method": "r²SCAN", "program": "dft", "energy_above_hull_meV_per_atom": 52, "magnetic_order": "none"}, "notes_on_the_results": {"notes": ["By Löwdin's projections in the DFT code, Ir1's d orbitals hold 8.16 electrons, and dxy + dx²−y² − (dxz + dyz)/2 − dz² is −0.04, with z along the axis of Vzz; Ir2's d orbitals hold 8.00 electrons, and dxy + dx²−y² − (dxz + dyz)/2 − dz² is −0.04, with z along the axis of Vzz. These counts move charge from anions to cations, so they compare only between sites with like neighbours, and to about 0.03 electron. A positive imbalance makes Vzz more positive, but uneven p orbitals, which aren't counted, often outweigh it.", "The gradient at Ir1 and Ir2 is less sure than the known error says.", "At W and Ga, a coarser mesh of k-points may change the gradient by up to a quarter, or by 0.04 × 10²¹ V/m² where it is small."]}, "run_times": {"this_property": ["r²SCAN single point with electric field gradients (6 atoms, 4,608 k-points): 39 s on 4 vCPUs (Intel Xeon).", "r²SCAN single point with electric field gradients on a coarser k-mesh as a check (6 atoms, 2,166 k-points): 34 s on 4 vCPUs (Intel Xeon).", "r²SCAN single point (6 atoms, 1,014 k-points): 17 s on 4 vCPUs (AMD EPYC).", "Together these used 6.0 vCPU-minutes."]}}